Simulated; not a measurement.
{"formula": "Cs2SbF8", "space_group": "C2/m", "property": "relaxed structure and formation energy", "method": {"name": "r²SCAN", "program": "our DFT code", "known_error": "On oxides and halides in our tests, it missed measured formation enthalpies by 0.07 eV per atom and volumes by 1% on average. Its competing phases and elements may have used any of our builds. Put on one zero, their energies agreed within 0.13 meV per atom in nine of ten, but about one magnetic run in fifty ended in another state."}, "notes": ["The values with spin–orbit coupling rest on a further run, with no atom moved and the spins started along c. All the others leave it out.", "The hull is built from a list of measured and predicted phases of these elements, in the same method. Most of those were relaxed by a learned potential and then loosely by DFT, which in a few left the potential's cell as it was.", "A label such as F1 counts that element's sites, in the structure's order.", "The formation energy is relative to bcc Cs, rhombohedral Sb and F₂ molecules.", "Our list of phases has no other structure of this formula, so none was compared.", "Where the moments lie on non-metals, the gap in r²SCAN can be far narrower than a hybrid functional's.", "r²SCAN can choose the wrong magnetic order, or give one to a crystal that really has none."], "caution": "Some of these results are doubtful; see the notes after them.", "structure": {"cell": {"a": 12.266, "b": 8.682, "c": 5.252, "beta": 112.59}, "sites": [["Cs", "4i", 0.3258, 0, 0.7088], ["Sb", "2a", 0, 0, 0], ["F", "4i", 0.0921, 0, 0.7833], ["F", "4i", 0.4388, 0, 0.3109], ["F", "8j", 0.1012, 0.1538, 0.2277]], "relaxed_in": "r²SCAN", "before_relaxation": {"source": "a calculated one from the Alexandria database", "space_group": "C2/m", "cell": {"a": 12.242, "b": 8.792, "c": 5.398, "beta": 112.52}, "sites": [["Cs", "4i", 0.3265, 0, 0.7107], ["Sb", "2a", 0, 0, 0], ["F", "4i", 0.0923, 0, 0.7833], ["F", "4i", 0.4366, 0, 0.3127], ["F", "8j", 0.1033, 0.154, 0.223]]}}, "values": {"formation_energy_eV_per_atom": -2.553, "energy_above_hull_meV_per_atom": 44, "cohesive_energy_eV_per_atom": 3.55, "band_gap_eV": 2.43, "gap_is_direct": true, "least_direct_gap_eV": 2.43, "density_g_per_cm3": 3.47, "volume_Å3_per_atom": 23.47, "magnetic_order": "ferromagnetic", "kind_of_order_is_decided_in_this_method": false, "net_moment_μB_per_formula_unit": 1.0, "formation_energy_with_spin_orbit_eV_per_atom": -2.549, "band_gap_with_spin_orbit_eV": 2.43, "dimensions_of_bonding": 3, "is_polar": false, "nearest_neighbours_Å": {"Sb–F": 1.89, "F–F": 1.98, "Cs–F": 2.92}, "neighbours": {"Cs": "8 F at 2.92 to 3.23 Å", "Sb": "6 F (2 at 1.89 and 4 at 1.90 Å) [SbF₆ octahedron]", "F1": "1 Sb at 1.89 Å and 1 Cs at 3.04 Å", "F2": "1 F at 1.98 Å and 3 Cs (2 at 2.92 and 1 at 2.93 Å)", "F3": "1 Sb at 1.90 Å and 2 Cs at 3.12 and 3.23 Å"}, "lowest_mixture_of_other_formulas": [{"formula": "CsSbF6", "space_group": "R-3", "share_of_atoms": 0.727, "formation_energy_eV_per_atom": -2.802, "structure_is_from": "the Materials Project"}, {"formula": "CsF2", "space_group": "I4/mmm", "share_of_atoms": 0.273, "formation_energy_eV_per_atom": -2.049, "structure_is_from": "Alexandria"}], "energy_above_that_mixture_meV_per_atom": 44}, "repeats": [{"of": "relaxation and ground state", "report": ["VASP relaxed Cs₂SbF₈ again in r²SCAN, from our DFT code's structure but with its own starting spins, with VASP's own PAW files and energies of the elements. Our DFT code's values are in brackets.", "It has space group C2/m, with a = 12.264 Å (12.266 Å), b = 8.698 Å (8.682 Å), c = 5.270 Å (5.252 Å), β = 112.69° (112.59°), and no atom shifted by more than 0.008 Å within the cell.", "Formation energy: −2.555 eV per atom (−2.553).", "Volume: 23.57 Å³ per atom (23.47).", "Gap: 2.45 eV (2.43).", "Net moment: 1.00 μB per formula unit (1.00).", "Largest site moment: 0.48 μB (0.48).", "Magnetism: undecided, since the lowest states are too close to rank with confidence. One has opposed spins and no net moment, and the results here are for another, which is ferromagnetic, with a net moment of 1.00 μB per formula unit (μ₀M = 0.045 T). The moments within atomic spheres, whose radii are about 0.4 of each atom's shortest bond and so grow with it, are F2 0.48 μB.", "This is the lowest state found from 13 collinear starts. On the structure relaxed from parallel spins, rougher runs with fewer k-points give the states these energies in meV per magnetic atom, by the share of F2–F2 pairs that are opposed: all at 4.10 Å and half at 6.28 Å, −14.4; all at 4.10 Å and none at 6.28 Å, −12.2; none at 4.10 Å and all at 6.28 Å, −9.6; all at 4.10 Å and all at 6.28 Å, −8.3; parallel, 0. With the full k-points, and relaxed only where that promised a gain, the best other state lies 0.2 meV per magnetic atom higher. The list leaves out further states, from +1.7 up. The atoms that count as magnetic here are 1/4 of the F.", "The rougher runs and the final ones disagree by far more than their k-points explain, so they probably reached different fillings of the orbitals. So the differences from parallel spins in the list aren't couplings of the spins and aren't counted as such, and the order is in doubt."], "run_times": {"this_calculation": ["The learned potential PET-OMat, finite-difference Hessian to precondition DFT's relaxation (11 atoms): 12 s on 4 vCPUs (AMD EPYC)."]}}], "notes_on_the_results": {"notes": ["DFT reaches this structure both by itself and after a learned potential has taken the relaxation's first steps. No distortion of lower symmetry was looked for, except any that an order of spins or orbitals brings, so the crystal may be unstable against one.", "The lowest orders that were compared lie within 1 meV per magnetic atom of each other, so in this method the crystal would order only below about 10 K, if at all, unless other pairs of spins couple more strongly.", "The relaxed crystal is itself among the listed phases, one from Alexandria.", "The magnetic order is undecided, since the lowest states are too close to rank with confidence.", "The band gap is direct, at the zone-boundary point k = (1, 0, 0). Both edges of the gap belong to the minority spin. The valence bands are as high at Γ, to within 0.01 eV. The conduction bands are as low at the zone-boundary point k = (0.5, 0.5, 0), to within 0.01 eV. Here k is in the reciprocal axes of the conventional cell."]}, "run_times": {"relaxation_and_ground_state": ["The learned potential PET-MAD, first guess at the structure, which DFT may not use (11 atoms): 11 s on 4 vCPUs (AMD EPYC).", "Our DFT code, r²SCAN single point, 11 runs: from 4 s (11 atoms, 36 k-points, light settings) to 15 s (11 atoms, 36 k-points, spin-polarised, light settings) on 4 vCPUs, summing to 1.7 min.", "Our DFT code, r²SCAN single point, 9 runs (spin-polarised): from 5 s (22 atoms, 24 k-points, light settings) to 19 s (11 atoms, 192 k-points) on 16 vCPUs, summing to 98 s.", "Our DFT code, r²SCAN relaxation, 2 runs (11 atoms, spin-polarised): 5 s (24 k-points, 5 steps) and 17 s (36 k-points, 6 steps) on 16 vCPUs (Intel Xeon).", "Our DFT code, r²SCAN single point (11 atoms, 36 k-points, spin-polarised, light settings): 47 s on 4 vCPUs (Intel Xeon).", "Our DFT code, r²SCAN single point with band energies, 2 runs (11 atoms, 192 k-points, spin-polarised): 7 s (bands at 28 k-points) and 20 s (bands at 88 k-points) on 16 vCPUs.", "Our DFT code, r²SCAN single point with band energies (11 atoms, 30 k-points, bands at 15 k-points, spin-polarised): 19 s on 4 vCPUs (Intel Xeon).", "Our DFT code, r²SCAN+SOC single point with band energies (11 atoms, 30 k-points, bands at 15 k-points): 15 s on 16 vCPUs (Intel Xeon).", "Together these used 55 vCPU-minutes."]}}